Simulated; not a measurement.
{"series": "Dopants on 6.25% of the P sites of GaP (1.5×10²¹ cm⁻³)", "what_changes": "the dopant", "about": "These values are gathered from the members' own records, and the series may have further members that aren't given here. A pair of members is compared in the methods that have both. The methods disagree on it if two put it in opposite orders, each by more than any stated margin, and it's otherwise too close to tell if one is within that margin. Signs are counted likewise. A percentage is null where the mean size is within the margin. Agreement between methods doesn't show that they're right.", "quantities": [{"quantity": "free electrons for each dopant, with holes negative", "methods_and_checks": ["Plane-wave PAW calculations in VASP 6.6.1 (our patched build) of ordered supercells with the undoped lattice, on r²SCAN's structures (with rVV10 in a layered host), with no spin–orbit coupling. Our own script unfolds their bands onto the host's."], "agreement": {"margin": 0.15, "all methods": {"on_each_pair's_order": {"agree": 15, "disagree": 0, "too_close_to_tell": 6}}, "r²SCAN against HSE06": {"on_each_pair's_order": {"agree": 15, "disagree": 0, "too_close_to_tell": 6}, "mean_difference": 0.0, "mean_absolute_difference_as_percent_of_the_mean_size": 0.0}, "TASK against HSE06": {"on_each_pair's_order": {"agree": 15, "disagree": 0, "too_close_to_tell": 6}, "mean_difference": 0.0, "mean_absolute_difference_as_percent_of_the_mean_size": 0.0}, "LAK against HSE06": {"on_each_pair's_order": {"agree": 15, "disagree": 0, "too_close_to_tell": 6}, "mean_difference": 0.0, "mean_absolute_difference_as_percent_of_the_mean_size": 0.0}}}, {"quantity": "the change in the gap between the host's band edges, at the undoped lattice, in eV", "methods_and_checks": ["Plane-wave PAW calculations in VASP 6.6.1 (our patched build) of ordered supercells with the undoped lattice, on r²SCAN's structures (with rVV10 in a layered host), with no spin–orbit coupling. Our own script unfolds their bands onto the host's. None of these functionals has the carriers' dynamical screening, which narrows a real doped crystal's gap, and only the hybrid has part of their exchange. The gap's narrowing by carriers missed our check: for Si in β-Ga₂O₃ and Zn in GaAs, HSE06 gave only about 12% of that inferred from measurements, and the meta-GGAs about 5%. For 11 isovalent dopants in tetrahedral hosts and In₂O₃, HSE06's change of gap, with the lattice free, always had the measured sign, and a median error of 0.02 eV, or 18% (15 to 34% in the meta-GGAs). It missed our check on the differences between one host's dopants. The array's shape matters. For 147 dopants in two shapes of cell, scaled to one concentration, r²SCAN's change of gap differed by a median of 0.012 eV (28% of it), and for one in ten by over 0.04 eV, or more than its own size. The edges are the host's own, at Γ and at 0.86 of the way from Γ to X, and each is the mean of any states that the dopant splits, at one k-point of the cell. Its own states, a split-off one or another valley may lie further into the gap."], "agreement": {"margin": 0.01, "all methods": {"on_each_pair's_order": {"agree": 20, "disagree": 0, "too_close_to_tell": 1}}, "r²SCAN against HSE06": {"on_each_pair's_order": {"agree": 21, "disagree": 0}, "mean_difference": 0.0446, "mean_absolute_difference_as_percent_of_the_mean_size": 30.0}, "TASK against HSE06": {"on_each_pair's_order": {"agree": 21, "disagree": 0}, "mean_difference": 0.0253, "mean_absolute_difference_as_percent_of_the_mean_size": 17.0}, "LAK against HSE06": {"on_each_pair's_order": {"agree": 20, "disagree": 0, "too_close_to_tell": 1}, "mean_difference": 0.0394, "mean_absolute_difference_as_percent_of_the_mean_size": 26.9}}}, {"quantity": "the change in the gap once the lattice is free, in eV", "methods_and_checks": ["Plane-wave PAW calculations in VASP 6.6.1 (our patched build) of ordered supercells with the undoped lattice, on r²SCAN's structures (with rVV10 in a layered host), with no spin–orbit coupling. Our own script unfolds their bands onto the host's. None of these functionals has the carriers' dynamical screening, which narrows a real doped crystal's gap, and only the hybrid has part of their exchange. The gap's narrowing by carriers missed our check: for Si in β-Ga₂O₃ and Zn in GaAs, HSE06 gave only about 12% of that inferred from measurements, and the meta-GGAs about 5%. For 11 isovalent dopants in tetrahedral hosts and In₂O₃, HSE06's change of gap, with the lattice free, always had the measured sign, and a median error of 0.02 eV, or 18% (15 to 34% in the meta-GGAs). It missed our check on the differences between one host's dopants. The array's shape matters. For 147 dopants in two shapes of cell, scaled to one concentration, r²SCAN's change of gap differed by a median of 0.012 eV (28% of it), and for one in ten by over 0.04 eV, or more than its own size. The edges are the host's own, at Γ and at 0.86 of the way from Γ to X, and each is the mean of any states that the dopant splits, at one k-point of the cell. Its own states, a split-off one or another valley may lie further into the gap. To that is added the undoped host's change of gap, in r²SCAN, under the strain that would free the doped cell."], "agreement": {"margin": 0.01, "all methods": {"on_each_pair's_order": {"agree": 21, "disagree": 0}}, "r²SCAN against HSE06": {"on_each_pair's_order": {"agree": 21, "disagree": 0}, "mean_difference": 0.0443, "mean_absolute_difference_as_percent_of_the_mean_size": 31.9}, "TASK against HSE06": {"on_each_pair's_order": {"agree": 21, "disagree": 0}, "mean_difference": 0.0253, "mean_absolute_difference_as_percent_of_the_mean_size": 18.2}, "LAK against HSE06": {"on_each_pair's_order": {"agree": 21, "disagree": 0}, "mean_difference": 0.0394, "mean_absolute_difference_as_percent_of_the_mean_size": 29.0}}}, {"quantity": "the Fermi level's depth into the valence band, in eV", "methods_and_checks": ["Plane-wave PAW calculations in VASP 6.6.1 (our patched build) of ordered supercells with the undoped lattice, on r²SCAN's structures (with rVV10 in a layered host), with no spin–orbit coupling. Our own script unfolds their bands onto the host's. The rise of the absorption edge, or of the Fermi level over the valence edge, missed our check: for 10 donors in oxides and GaN, HSE06's was always above the measured one, by a median of 0.24 eV, or 82%, and the meta-GGAs' by 0.23 to 0.29 eV. It had the right order in 39 of the 41 pairs of one lab's samples that differ by over 0.05 eV. Between two shapes of cell, for 120 donors and acceptors in r²SCAN, the dopant's effect on the Fermi level differed by a median of 0.006 eV (2% of its depth), and for one in ten by over 0.04 eV (9%). Its effect on the mass differed by under 4% of the mass for nine in ten."], "agreement": {"margin": 0.03, "all methods": {"on_each_pair's_order": {"agree": 2, "disagree": 0, "too_close_to_tell": 1}}, "r²SCAN against HSE06": {"on_each_pair's_order": {"agree": 2, "disagree": 0, "too_close_to_tell": 1}, "mean_difference": -0.00567, "mean_absolute_difference_as_percent_of_the_mean_size": 1.9}, "TASK against HSE06": {"on_each_pair's_order": {"agree": 2, "disagree": 0, "too_close_to_tell": 1}, "mean_difference": 0.01, "mean_absolute_difference_as_percent_of_the_mean_size": 3.3}, "LAK against HSE06": {"on_each_pair's_order": {"agree": 2, "disagree": 0, "too_close_to_tell": 1}, "mean_difference": -0.0223, "mean_absolute_difference_as_percent_of_the_mean_size": 7.5}}}, {"quantity": "the holes' optical mass, in free electron masses", "methods_and_checks": ["Plane-wave PAW calculations in VASP 6.6.1 (our patched build) of ordered supercells with the undoped lattice, on r²SCAN's structures (with rVV10 in a layered host), with no spin–orbit coupling. Our own script unfolds their bands onto the host's. The masses missed our check against measured plasma energies: for 10 pairs of host and dopant, HSE06's median error was 32%, and the meta-GGAs' 19 to 34%. In HSE06, Mo in In₂O₃ got no mass, and counts as a miss. P in Ge was within 1%, Sn in In₂O₃ about 10% too light, C in GaAs 45% too heavy, and Nb in SrTiO₃ 65% too light. Two labs' masses for Al in ZnO themselves differ by a factor of 1.8. Between two shapes of cell, for 120 donors and acceptors in r²SCAN, the dopant's effect on the Fermi level differed by a median of 0.006 eV (2% of its depth), and for one in ten by over 0.04 eV (9%). Its effect on the mass differed by under 4% of the mass for nine in ten."], "agreement": {"margin": 0.04, "all methods": {"on_each_pair's_order": {"agree": 0, "disagree": 0, "too_close_to_tell": 3}}, "r²SCAN against HSE06": {"on_each_pair's_order": {"agree": 0, "disagree": 0, "too_close_to_tell": 3}, "mean_difference": 0.0133, "mean_absolute_difference_as_percent_of_the_mean_size": 2.9}, "TASK against HSE06": {"on_each_pair's_order": {"agree": 0, "disagree": 0, "too_close_to_tell": 3}, "mean_difference": -0.009, "mean_absolute_difference_as_percent_of_the_mean_size": 1.9}, "LAK against HSE06": {"on_each_pair's_order": {"agree": 0, "disagree": 0, "too_close_to_tell": 3}, "mean_difference": 0.0407, "mean_absolute_difference_as_percent_of_the_mean_size": 8.8}}}, {"quantity": "the holes' optical mass over that of the undoped host's rigid bands with as many, less one, in %", "methods_and_checks": ["Plane-wave PAW calculations in VASP 6.6.1 (our patched build) of ordered supercells with the undoped lattice, on r²SCAN's structures (with rVV10 in a layered host), with no spin–orbit coupling. Our own script unfolds their bands onto the host's. Between two shapes of cell, for 120 donors and acceptors in r²SCAN, the dopant's effect on the Fermi level differed by a median of 0.006 eV (2% of its depth), and for one in ten by over 0.04 eV (9%). Its effect on the mass differed by under 4% of the mass for nine in ten."], "agreement": {"margin": 8.0, "all methods": {"on_each_pair's_order": {"agree": 0, "disagree": 0, "too_close_to_tell": 3}}, "r²SCAN against HSE06": {"on_each_pair's_order": {"agree": 0, "disagree": 0, "too_close_to_tell": 3}, "mean_difference": 1.0, "mean_absolute_difference_as_percent_of_the_mean_size": null}, "TASK against HSE06": {"on_each_pair's_order": {"agree": 0, "disagree": 0, "too_close_to_tell": 3}, "mean_difference": 1.33, "mean_absolute_difference_as_percent_of_the_mean_size": null}, "LAK against HSE06": {"on_each_pair's_order": {"agree": 0, "disagree": 0, "too_close_to_tell": 3}, "mean_difference": 1.33, "mean_absolute_difference_as_percent_of_the_mean_size": null}}}, {"quantity": "the lattice's mean linear strain over the dopants' density, in Å³", "methods_and_checks": [{"for": ["C", "O", "Si", "Ge"], "about": "r²SCAN in VASP 6.6.1 (our patched build): the stress of an ordered supercell, relaxed at the undoped lattice, over the host's stiffness. Against measured lattices, for 17 dopants in Si, Ge, diamond, GaAs, GaSb and two oxides, the median error in the strain over the dopants' density was 0.25 Å³, or 9%, with every sign right, which passed our check. In those oxides, Nb's in SrTiO₃ was 1% too large, and Sn's in In₂O₃ 37% too small. It has no layered host."}, {"for": ["S", "Se", "Te"], "about": "r²SCAN in VASP 6.6.1 (our patched build): the stress of an ordered supercell, relaxed at the undoped lattice, over the host's stiffness. Against measured lattices, for 17 dopants in Si, Ge, diamond, GaAs, GaSb and two oxides, the median error in the strain over the dopants' density was 0.25 Å³, or 9%, with every sign right, which passed our check. In those oxides, Nb's in SrTiO₃ was 1% too large, and Sn's in In₂O₃ 37% too small. It has no layered host. "}]}, {"quantity": "the scattering potential for holes, in eV Å³", "methods_and_checks": ["Plane-wave PAW calculations in VASP 6.6.1 (our patched build) of ordered supercells with the undoped lattice, on r²SCAN's structures (with rVV10 in a layered host), with no spin–orbit coupling. Our own script unfolds their bands onto the host's. The array folds host states near the valence edge onto each other, and the dopant's self-consistent potential mixes them. The scattering potential is the root-mean-square matrix element between those that first become nearly level, about 0.29 eV from the edge and 0.81 Å⁻¹ apart, times the cell's volume. Where a second band is nearly level at the same wavevector, the mean includes the element with it too, which may be zero by symmetry. In the Born approximation the rate of scattering between them goes as its square. It isn't a mobility, and says nothing of scattering between other states. It's left out where the dopant mixes them strongly with further levels. It hasn't been checked against measurements."], "agreement": {"margin": 10.0, "all methods": {"on_each_pair's_order": {"agree": 3, "disagree": 0}}, "r²SCAN against HSE06": {"on_each_pair's_order": {"agree": 3, "disagree": 0}, "mean_difference": -7.67, "mean_absolute_difference_as_percent_of_the_mean_size": 7.8}, "TASK against HSE06": {"on_each_pair's_order": {"agree": 3, "disagree": 0}, "mean_difference": -1.67, "mean_absolute_difference_as_percent_of_the_mean_size": 1.7}, "LAK against HSE06": {"on_each_pair's_order": {"agree": 3, "disagree": 0}, "mean_difference": 0.667, "mean_absolute_difference_as_percent_of_the_mean_size": 6.1}}}, {"quantity": "the scattering potential for electrons, in eV Å³", "methods_and_checks": ["Plane-wave PAW calculations in VASP 6.6.1 (our patched build) of ordered supercells with the undoped lattice, on r²SCAN's structures (with rVV10 in a layered host), with no spin–orbit coupling. Our own script unfolds their bands onto the host's. The array folds host states near the conduction edge onto each other, and the dopant's self-consistent potential mixes them. The scattering potential is the root-mean-square matrix element between those that first become nearly level, about 0.03 eV from the edge and 1.15 Å⁻¹ apart, times the cell's volume. Where a second band is nearly level at the same wavevector, the mean includes the element with it too, which may be zero by symmetry. In the Born approximation the rate of scattering between them goes as its square. It isn't a mobility, and says nothing of scattering between other states. It's left out where the dopant mixes them strongly with further levels. It hasn't been checked against measurements."], "agreement": {"margin": 10.0, "all methods": {"on_each_pair's_order": {"agree": 4, "disagree": 0, "too_close_to_tell": 2}}, "r²SCAN against HSE06": {"on_each_pair's_order": {"agree": 5, "disagree": 0, "too_close_to_tell": 1}, "mean_difference": -5.5, "mean_absolute_difference_as_percent_of_the_mean_size": 6.6}, "LAK against HSE06": {"on_each_pair's_order": {"agree": 4, "disagree": 0, "too_close_to_tell": 2}, "mean_difference": -5.75, "mean_absolute_difference_as_percent_of_the_mean_size": 9.4}, "TASK against HSE06": {"on_each_pair's_order": {"agree": 2, "disagree": 0, "too_close_to_tell": 1}, "mean_difference": 11.0, "mean_absolute_difference_as_percent_of_the_mean_size": 12.3}}}, {"quantity": "the Fermi level's depth into the conduction band, in eV", "methods_and_checks": ["Plane-wave PAW calculations in VASP 6.6.1 (our patched build) of ordered supercells with the undoped lattice, on r²SCAN's structures (with rVV10 in a layered host), with no spin–orbit coupling. Our own script unfolds their bands onto the host's. The rise of the absorption edge, or of the Fermi level over the valence edge, missed our check: for 10 donors in oxides and GaN, HSE06's was always above the measured one, by a median of 0.24 eV, or 82%, and the meta-GGAs' by 0.23 to 0.29 eV. It had the right order in 39 of the 41 pairs of one lab's samples that differ by over 0.05 eV. Between two shapes of cell, for 120 donors and acceptors in r²SCAN, the dopant's effect on the Fermi level differed by a median of 0.006 eV (2% of its depth), and for one in ten by over 0.04 eV (9%). Its effect on the mass differed by under 4% of the mass for nine in ten."], "agreement": {"margin": 0.03, "all methods": {"on_each_pair's_order": {"agree": 3, "disagree": 0}}, "r²SCAN against HSE06": {"on_each_pair's_order": {"agree": 3, "disagree": 0}, "mean_difference": -0.0537, "mean_absolute_difference_as_percent_of_the_mean_size": 13.8}, "TASK against HSE06": {"on_each_pair's_order": {"agree": 3, "disagree": 0}, "mean_difference": -0.0403, "mean_absolute_difference_as_percent_of_the_mean_size": 10.4}, "LAK against HSE06": {"on_each_pair's_order": {"agree": 3, "disagree": 0}, "mean_difference": -0.0677, "mean_absolute_difference_as_percent_of_the_mean_size": 17.4}}}, {"quantity": "the electrons' optical mass, in free electron masses", "methods_and_checks": ["Plane-wave PAW calculations in VASP 6.6.1 (our patched build) of ordered supercells with the undoped lattice, on r²SCAN's structures (with rVV10 in a layered host), with no spin–orbit coupling. Our own script unfolds their bands onto the host's. The masses missed our check against measured plasma energies: for 10 pairs of host and dopant, HSE06's median error was 32%, and the meta-GGAs' 19 to 34%. In HSE06, Mo in In₂O₃ got no mass, and counts as a miss. P in Ge was within 1%, Sn in In₂O₃ about 10% too light, C in GaAs 45% too heavy, and Nb in SrTiO₃ 65% too light. Two labs' masses for Al in ZnO themselves differ by a factor of 1.8. Between two shapes of cell, for 120 donors and acceptors in r²SCAN, the dopant's effect on the Fermi level differed by a median of 0.006 eV (2% of its depth), and for one in ten by over 0.04 eV (9%). Its effect on the mass differed by under 4% of the mass for nine in ten."], "agreement": {"margin": 0.03, "all methods": {"on_each_pair's_order": {"agree": 0, "disagree": 0, "too_close_to_tell": 3}}, "r²SCAN against HSE06": {"on_each_pair's_order": {"agree": 0, "disagree": 0, "too_close_to_tell": 3}, "mean_difference": -0.003, "mean_absolute_difference_as_percent_of_the_mean_size": 0.7}, "TASK against HSE06": {"on_each_pair's_order": {"agree": 0, "disagree": 0, "too_close_to_tell": 3}, "mean_difference": -0.009, "mean_absolute_difference_as_percent_of_the_mean_size": 2.2}, "LAK against HSE06": {"on_each_pair's_order": {"agree": 0, "disagree": 0, "too_close_to_tell": 3}, "mean_difference": 0.0273, "mean_absolute_difference_as_percent_of_the_mean_size": 6.8}}}, {"quantity": "the electrons' optical mass over that of the undoped host's rigid bands with as many, less one, in %", "methods_and_checks": ["Plane-wave PAW calculations in VASP 6.6.1 (our patched build) of ordered supercells with the undoped lattice, on r²SCAN's structures (with rVV10 in a layered host), with no spin–orbit coupling. Our own script unfolds their bands onto the host's. Between two shapes of cell, for 120 donors and acceptors in r²SCAN, the dopant's effect on the Fermi level differed by a median of 0.006 eV (2% of its depth), and for one in ten by over 0.04 eV (9%). Its effect on the mass differed by under 4% of the mass for nine in ten."], "agreement": {"margin": 8.0, "all methods": {"on_each_pair's_order": {"agree": 0, "disagree": 0, "too_close_to_tell": 3}}, "r²SCAN against HSE06": {"on_each_pair's_order": {"agree": 0, "disagree": 0, "too_close_to_tell": 3}, "mean_difference": 1.33, "mean_absolute_difference_as_percent_of_the_mean_size": null}, "TASK against HSE06": {"on_each_pair's_order": {"agree": 0, "disagree": 0, "too_close_to_tell": 3}, "mean_difference": 0.667, "mean_absolute_difference_as_percent_of_the_mean_size": null}, "LAK against HSE06": {"on_each_pair's_order": {"agree": 0, "disagree": 0, "too_close_to_tell": 3}, "mean_difference": 1.67, "mean_absolute_difference_as_percent_of_the_mean_size": null}}}]}